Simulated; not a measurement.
{"formula": "Ni6GaAs", "space_group": "P4/mmm", "property": "magnetic ground state among collinear orders", "method": {"name": "r²SCAN", "program": "dft", "known_error": "On metals of V to Ni other than oxides and halides in our tests, it told rightly whether a magnet has a net moment or is an antiferromagnet in 82 of 96, made strong magnets' net moments 14% too large on average, and gave moments to 13 of 22 that have no magnetic order. Its competing phases and elements may have used one too. Put on one zero, their energies agreed within 0.13 meV per atom in nine of ten, but about one magnetic run in fifty ended in another state."}, "notes": ["The moments are spins alone, and a site's is that within a sphere whose radius is about 0.4 of its atom's shortest bond.", "A label such as Ni1 counts that element's sites, in the structure's order.", "Moments that are too large can reverse the polarisation's sign, as they do in iron.", "In our tests r²SCAN made most magnetic metals' net moments too large, a few by over half. A weak moment can be several times too large, and even a large one may not be real."], "caution": "Some of these results are doubtful; see the notes after them.", "values": {"magnetic_order": "ferromagnetic", "kind_of_order_is_decided_in_this_method": false, "net_moment_μB_per_formula_unit": 0.46, "magnetisation_T": 0.06, "site_moments_μB": {"Ni1": 0.12, "Ni2": 0.05, "Ni3": 0.09}, "spin_polarisation_at_fermi_level_percent": -50, "list_of_orders": [{"order": "parallel spins", "energy_meV_per_magnetic_atom": -0.7}, {"order": "no moments", "energy_meV_per_magnetic_atom": 0}]}, "structure": {"cell": {"a": 3.534, "c": 7.096}, "sites": [["Ni", "1a", 0, 0, 0], ["Ni", "1b", 0, 0, 0.5], ["Ni", "4i", 0, 0.5, 0.2516], ["Ga", "1c", 0.5, 0.5, 0], ["As", "1d", 0.5, 0.5, 0.5]], "relaxed_in": "r²SCAN", "starting_structure": "a calculated one, made by putting other elements into a structure from the Materials Project or the Crystallography Open Database and relaxing it with the learned potential PET-OMat"}, "ground_state": {"method": "r²SCAN", "program": "dft", "energy_above_hull_meV_per_atom": 25}, "notes_on_the_results": {"notes": ["By their coarse meshes of k-points, the list's energies can be several meV off.", "The polarisation is averaged over about 0.1 eV, and is negative since it favours the minority spin.", "The magnetic order is undecided, since the lowest states are too close to rank with confidence. One of them has no moments, and the values are for another. DFT often gives a metal weak moments that the real one lacks, so this one's may not be real.", "No state is clearly lower than this one, of those found from eight collinear starts. The list's distances and energies, per magnetic atom, are from rougher runs with fewer k-points, on the structure relaxed from parallel spins. With the full k-points, and relaxed only where that promised a gain, the best other state lies 0.9 meV per magnetic atom higher. One rougher run, whose opposed spins are slight within the atomic spheres, ended 0.3 meV per magnetic atom below parallel spins, and isn't counted among the other states. The atoms that count as magnetic here are 5/6 of the Ni."]}}